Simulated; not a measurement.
{"formula": "Bi2(SO4)3", "space_group": "R-3c", "property": "refractive index and optical absorption", "method": {"name": "r²SCAN with spin–orbit coupling, by independent particles, with the shift that would give HSE06's gap without the coupling, and without excitons, local fields or phonons", "program": "dft", "known_error": "In our tests it missed 15 measured gaps of compounds of Tl, Pb or Bi by 0.4 eV on average, mostly too low, and eight refractive indices were 4% too high."}, "notes": ["Each transition is smeared by 0.1 eV, which limits how well an onset is placed.", "The remaining notes are on the crystal's structure and ground state.", "With spin–orbit coupling a gap in r²SCAN is usually too narrow, so it needn't be nearer the real one than the gap without."], "values": {"refractive_index_at_long_wavelengths": 1.71, "electronic_permittivity": 2.93, "refractive_index_at_589_nm": 1.75, "birefringence_at_long_wavelengths": 0.001, "birefringence_at_589_nm": 0.001, "abbe_number": 26, "onset_of_direct_absorption_at_1_per_μm_eV": 4.22, "onset_above_band_gap_eV": 0.02, "onset_of_direct_absorption_at_10_per_μm_eV": 4.71, "direct_absorption_at_589_nm_per_μm": 0, "efficiency_of_an_ideal_solar_cell_0.5_μm_thick_by_direct_absorption_percent": 0.0}, "structure": {"cell": {"a": 9.343, "c": 23.494}, "sites": [["Bi", "12c", 0, 0, 0.1424], ["S", "18e", 0.3, 0, 0.25], ["O", "36f", -0.0016, 0.2104, 0.1982], ["O", "36f", 0.016, 0.2001, 0.9184]], "relaxed_in": "r²SCAN", "starting_structure": "a calculated one from the Alexandria database"}, "ground_state": {"method": "r²SCAN", "program": "dft", "energy_above_hull_meV_per_atom": 40, "magnetic_order": "none"}, "notes_on_the_results": {"notes": ["Every transition is moved up by 0.86 eV, which without the coupling would make the least direct gap 5.38 eV, as in HSE06. The coupling narrows r²SCAN's least direct gap by 1.17 eV, to 3.34 eV, which the shift makes 4.21 eV. It narrows r²SCAN's band gap by 1.17 eV, and the same change turns the 5.38 eV in HSE06 into 4.21 eV.", "The polarisations' onsets lie close together: their spread, from where one reaches 1 per μm to where all do, is 0.04 eV.", "Up to 11 eV, the mean ε₂, smoothed by 0.1 eV, has peaks of 2.3 at 5.0 eV, 3.7 at 7.3 eV and 2.2 at 9.3 eV.", "Without the coupling, by the same functional and shift, absorption would reach 1 per μm at 5.41 eV, which is 0.03 eV above its band gap of 5.38 eV; the spread between polarisations would be 0.33 eV; the index at 589 nm would be 1.70; the Abbe number would be 36.8; a film's efficiency would be 0.0%.", "The remaining notes are on the crystal's structure and ground state.", "The crystal lies 40 meV per atom above another structure of this formula, one from the Materials Project in space group C2/c.", "Without spin–orbit coupling, a wide gap in r²SCAN of an oxide of Bi is typically within about 10% of the measured edge of absorption."]}, "run_times": {"this_property": ["HSE06 single point with band energies (34 atoms, 2×2×2 k-mesh, bands at 1 k-point): 20 s on 16 vCPUs (AMD EPYC).", "r²SCAN+SOC single point with band energies (34 atoms, 16 k-points, with a search for the band edges over many further k-points): 20 s on 16 vCPUs (AMD EPYC).", "r²SCAN+SOC single point with independent-particle optics (34 atoms, 3×3×3 k-mesh, 9×9×9 k-mesh for the optics, 476 bands): 11 min on 16 vCPUs (AMD EPYC).", "r²SCAN single point with independent-particle optics (34 atoms, 3×3×3 k-mesh, 9×9×9 k-mesh for the optics, 238 bands): 66 s on 16 vCPUs (AMD EPYC).", "r²SCAN single point with independent-particle optics (34 atoms, 3×3×3 k-mesh, 238 bands, k·p interpolation between the k-points): 93 s on 4 vCPUs (AMD EPYC).", "Together these used 3.5 vCPU-hours."]}}